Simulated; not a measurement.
{"formula": "Na4PbGe2Te6", "space_group": "C2", "property": "refractive index and optical absorption", "method": {"name": "r²SCAN+rVV10 by independent particles, moved to HSE06's gap, without excitons, local fields, phonons or spin–orbit coupling", "program": "dft", "known_error": "In our tests on 54 crystals with direct gaps over 1.2 eV, it missed the refractive index measured below the gap by 3% on average, while Abbe numbers were about a quarter too high, and absorption near the edge was often only half the measured."}, "notes": ["If p, d or f levels of Pb and Te form a band edge, spin–orbit coupling mixes them, which can brighten a weak or forbidden transition, though not one that parity forbids, and can shrink the spread between polarisations.", "The onsets share the error of HSE06's gap. In our tests on 56 compounds of Tl, Pb or Bi, HSE06 without spin–orbit coupling missed the measured gap by 0.5 eV on average, and was usually too wide.", "Coordinates of k are in the reciprocal axes of the conventional cell.", "The remaining notes are on the crystal's structure and ground state.", "Without spin–orbit coupling, the gap in r²SCAN+rVV10 of a compound of Pb, Bi or Po can be far wider than the real one, as it is in PbTe and Bi₂Te₃.", "With spin–orbit coupling a gap in r²SCAN+rVV10 is usually too narrow, so it needn't be nearer the real one than the gap without."], "caution": "Some of these results are doubtful; see the notes after them.", "structure": {"cell": {"a": 7.626, "b": 13.206, "c": 8.425, "beta": 107.54}, "sites": [["Na", "2a", 0, 0, 0], ["Na", "2a", 0, 0.3264, 0], ["Na", "2a", 0, 0.6642, 0], ["Na", "2b", 0, 0.4964, 0.5], ["Pb", "2b", 0, 0.1637, 0.5], ["Ge", "4c", 0.05, 0.8304, 0.6522], ["Te", "4c", 0.2413, 0.8315, 0.2527], ["Te", "4c", 0.2458, 0.9911, 0.7494], ["Te", "4c", 0.2409, 0.6676, 0.7461]], "relaxed_in": "r²SCAN+rVV10", "starting_structure": "a guess, made by putting other elements into another crystal's structure, and relaxing or resizing it with learned potentials"}, "values": {"refractive_index_at_long_wavelengths": 2.82, "electronic_permittivity": 7.93, "refractive_index_at_589_nm": 3.46, "refractive_index_at_589_nm_by_polarisation": {"at 29° from c": 3.22, "along b": 3.55, "at 12° from a": 3.58}, "birefringence_at_long_wavelengths": 0.207, "birefringence_at_589_nm": 0.36, "abbe_number": null, "onset_of_direct_absorption_at_1_per_μm_eV": 1.86, "onset_above_band_gap_eV": 0.33, "onset_of_direct_absorption_at_10_per_μm_eV": 2.26, "direct_absorption_at_589_nm_per_μm": 3.6, "efficiency_of_an_ideal_solar_cell_0.5_μm_thick_by_direct_absorption_percent": 20.4}, "ground_state": {"method": "r²SCAN+rVV10", "program": "dft", "energy_above_hull_meV_per_atom": 0, "magnetic_order": "none"}, "notes_on_the_results": {"notes": ["Every transition is moved up by 0.33 eV, which makes the least direct gap 1.80 eV, as in HSE06. The band gap in HSE06 is 1.54 eV, and without phonons nothing is absorbed between the two.", "The transition across r²SCAN+rVV10's least direct gap, at the zone-boundary point k = (0, 0, 0.5), is weak: its Kane energy 2|p|²/m is 0.76 eV, as a mean over polarisations. The first transition at that point whose mean Kane energy is 1 eV or more lies 0.34 eV higher.", "Some polarisation reaches 1 per μm at 1.81 eV, and at 2.01 eV all of them do, a spread of 0.20 eV. The first polarisation lies perpendicular to the ab plane and the last at 11° from a, 82° apart.", "Up to 9 eV, the mean ε₂, smoothed by 0.1 eV, has peaks of 5.2 at 2.5 eV and 14 at 3.8 eV.", "Light of 589 nm lies above the direct gap, so the index there is the real part of a complex one, which we haven't tested and which can change fast with the wavelength. The mean index doesn't rise from 656 nm to 486, where it is 3.32 and 3.26, so it has no Abbe number.", "Sunlight (AM1.5G) offers 27.7 mA/cm² above the band gap of 1.54 eV, of which a film 500 nm thick on a mirror, with no reflection at its front, absorbs 18.0 by direct transitions. With only the radiative loss of a perfect absorber with that gap, a film's efficiency would be 20.4%.", "Spin–orbit coupling, which is left out, narrows the least direct gap by 0.18 eV, and may move the onsets by as much. The absorption at 589 nm could then be much stronger."]}, "run_times": {"this_property": ["HSE06 single point with band energies (13 atoms, 36 k-points, bands at 6 k-points): 86 s on 16 vCPUs (Intel Xeon).", "r²SCAN+rVV10 single point with independent-particle optics (13 atoms, 45 k-points, 158 bands, k·p interpolation between the k-points): 96 s on 4 vCPUs (AMD EPYC).", "r²SCAN+rVV10 single point with independent-particle optics (13 atoms, 45 k-points, 1 k-point for the optics, 22 empty bands): 45 s on 4 vCPUs (AMD EPYC).", "Together these used 32 vCPU-minutes."]}}